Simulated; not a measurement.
{"formula": "PaHfMoO6", "space_group": "P-31c", "property": "magnetic ground state among collinear orders", "method": {"name": "r²SCAN+U (U = 2.7 eV on Mo)", "program": "our DFT code", "known_error": "On oxides and halides with a U in our tests, it told rightly whether a magnet has a net moment or is an antiferromagnet in 158 of 184, missed measured ordered moments by 0.3 μB on average, and gave an order to 10 of 11 that really have none."}, "notes": ["The moments are spins alone, and a site's is that within a sphere whose radius is about 0.4 of its atom's shortest bond. That holds only a third to three quarters of a 4d or 5d ion's spin.", "The values with spin–orbit coupling rest on a further run, with no atom moved and the spins started along c. All the others leave it out.", "Few compounds of Pa have been made, so a missing competing phase is likelier than usual.", "In r²SCAN+U, our DFT code puts Mo₂O₃, of which our lists have no measured sample, 0.2 eV per Mo below a mixture of Mo and MoO₂, with the metal at its fitted energy. VASP, whose U acts on other orbitals, puts it 0.1 eV above. So the energy of a reaction in which trivalent Mo changes its valence is unsure by a few tenths of an eV per Mo, which can bear on the energy above the hull.", "The gap in r²SCAN+U may be too narrow, but a U on Mo or W can also open a gap in a crystal that is really a metal."], "caution": "Some of these results are doubtful; see the notes after them.", "structure": {"cell": {"a": 5.593, "c": 8.717}, "sites": [["Pa", "2c", "1/3", "2/3", 0.25], ["Hf", "2d", "2/3", "1/3", 0.25], ["Mo", "2b", 0, 0, 0], ["O", "12i", 0.0134, 0.3424, 0.6291]], "relaxed_in": "r²SCAN+U (U = 2.7 eV on Mo)", "starting_structure": "a calculated one from the Alexandria database"}, "values": {"magnetic_order": "antiferromagnetic", "kind_of_order_is_decided_in_this_method": true, "net_moment_μB_per_formula_unit": 0.0, "site_moments_μB": {"Mo": [1.87, -1.87]}, "with_spin_orbit": {"sizes_of_spin_moments_μB": {"Mo": 1.86}}, "without_it_on_the_same_k_points": {"sizes_of_spin_moments_μB": {"Mo": 1.87}}, "list_of_orders": [{"order": "the ground state's order (spins opposed in all of the Mo–Mo pairs at 4.36 Å and none at 5.59 Å)", "energy_meV_per_magnetic_atom": -1.7}, {"order": "spins opposed in all of the Mo–Mo pairs at 4.36 Å and 2/3 at 5.59 Å", "energy_meV_per_magnetic_atom": -1.6}, {"order": "spins opposed in half of the Mo–Mo pairs at 4.36 Å and none at 5.59 Å", "energy_meV_per_magnetic_atom": -0.9}, {"order": "spins opposed in half of the Mo–Mo pairs at 4.36 Å and 2/3 at 5.59 Å", "energy_meV_per_magnetic_atom": -0.4}, {"order": "parallel spins", "energy_meV_per_magnetic_atom": 0}]}, "ground_state": {"method": "r²SCAN+U", "program": "our DFT code", "energy_above_hull_meV_per_atom": 165}, "notes_on_the_results": {"notes": ["By their coarse meshes of k-points, the list's energies can be several meV off.", "Spins are opposed in all of the Mo–Mo pairs at 4.36 Å and in none at 5.59 Å. The spins form alternating (001) layers, 4.4 Å apart.", "This is the lowest state found from eight collinear starts. The list's distances and energies, per Mo, are from rougher runs with fewer k-points, on the structure relaxed from parallel spins. With the full k-points, and relaxed only where that promised a gain, this state lies 1.7 meV per Mo below parallel spins. Relaxing this order promised next to no gain, so its structure is the one to which the parallel start relaxed. The list leaves out further states, from +1.0 up."]}}